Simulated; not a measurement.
{"formula": "HfNi4P2", "space_group": "P4_2/mnm", "property": "surface energy and work function", "of": {"face": "(1 1 0)", "terminations": ["half a plane of Ni, with 2 Ni at 0.81 Å and P at 0.92 Å beneath it as cut", "half a plane of Ni, with Hf2P2 at 1.21 Å beneath it as cut"]}, "method": {"name": "r²SCAN on a slab", "program": "dft", "known_error": "In our r²SCAN tests, work functions were 0.2 eV too low on average and up to 0.7 (37 faces of 16 crystals), and five elements' mean surface energies within 21% of measurement; compounds' are untested."}, "notes": ["The slab has no spin, so any moment that Ni would take up at the face is left out.", "The surface stress is rough: in our test on one face of a metal, it went from 0.8 to 1.9 N/m with the mesh and the thickness.", "The cut leaves half of one plane on each side, and a face that ends in a whole plane can have very different values.", "The cut breaks 26.2 Hf–Ni (2.95 to 3.09 Å), 17.5 Ni–Ni (2.43 to 2.57 Å), 14.6 Ni–P (2.22 to 2.25 Å) and 8.7 Hf–P (2.73 to 2.77 Å) bonds per nm², for the two new faces together.", "The slab's two sides differ, so its energy and stress are their means, and any pair of numbers is in the order of the terminations.", "The slab is bare and stoichiometric. A learned potential (PET-OMat) chose its cut and starting positions, from which r²SCAN relaxed it, with its middle held. A reconstruction may have been missed, and no other thickness was tried.", "The values leave out spin–orbit coupling."], "values": {"mean_surface_energy_J_per_m2": 2.1, "work_function_eV": [4.61, 4.39], "mean_tensile_surface_stress_averaged_over_directions_N_per_m": 2.6, "outer_atoms_move_out_from_slab_middle_A": [{"Ni": -0.22}, {"Ni": -0.1}]}, "structure": {"cell": {"a": 6.874, "c": 3.53}, "sites": [["Hf", "2a", 0, 0, 0], ["Ni", "8i", 0.1672, 0.5833, 0], ["P", "4f", 0.2805, 0.2805, 0]], "relaxed_in": "r²SCAN", "starting_structure": "a calculated one from the Materials Project", "slab": {"atoms": 84, "thickness_A": 14.6, "surface_cell": {"a": 7.06, "b": 10.34, "gamma": 70.0}}}, "ground_state": {"method": "r²SCAN", "program": "dft", "energy_above_hull_meV_per_atom": 0, "magnetic_order": "none"}, "notes_on_the_results": {"notes": ["Another cut of this face gives 2.13 J/m², as the mean of its two sides."]}, "run_times": {"this_property": ["The learned potential PET-OMat, first guess at the structure, which DFT may not use (14 atoms): 14 s on 4 vCPUs (AMD EPYC).", "The learned potential PET-OMat, screening and relaxations of candidate slabs, 3 runs (at most 112 atoms): from 88 s (1 face) to 3.3 min (12 faces) on 16 vCPUs, summing to 7.3 min.", "r²SCAN relaxation in a fixed cell, 5 runs (cell with vacuum): from 52 s (42 atoms, 44 k-points, 5 steps) to 9.8 min (84 atoms, 36 k-points, 6 steps) on 16 vCPUs, summing to 15 min.", "r²SCAN single point, 9 runs: from 32 s (14 atoms, 1,280 k-points) to 9.2 min (84 atoms, 64 k-points, cell with vacuum) on 16 vCPUs, summing to 24 min.", "r²SCAN single point (14 atoms, 1,176 k-points): 2.4 min on 4 vCPUs (AMD EPYC 9R45).", "Together these used 13 vCPU-hours.", "These runs were for 5 cuts of its faces together."]}}